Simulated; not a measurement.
{"formula": "RuOF2", "space_group": "Pca2_1", "property": "band gap and magnetic moments under pressure", "method": {"name": "r²SCAN+rVV10, from cells of slightly less and more volume with the shape and atoms relaxed, at 0 K", "program": "dft", "known_error": "In our tests of r²SCAN on nine mostly stiff crystals without moments, the gap's dE/d ln V was on average 1.0 eV from the measured one and its dE/dP 7 meV per GPa, though a soft crystal's error per GPa can be many times that, and those tests say nothing of a magnet's slopes."}, "notes": ["Its molecules, chains or layers are only weakly bound to one another, so the modulus, and any slope per GPa, is rough.", "The remaining notes are on the crystal's structure and ground state.", "Without a U, the gap in r²SCAN+rVV10 of a compound with moments on an open d shell can be several times too narrow.", "r²SCAN+rVV10 can choose the wrong magnetic order, or give one to a crystal that really has none."], "caution": "Some of these results are doubtful; see the notes after them.", "values": {"gap_slope_with_pressure_meV_per_GPa": -10.7, "gap_slope_with_log_volume_eV": 0.63, "least_direct_gap_slope_with_log_volume_eV": 0.52, "log_moment_slope_with_log_volume": 0.31, "hydrostatic_bulk_modulus_GPa": 58.7}, "structure": {"cell": {"a": 4.938, "b": 7.388, "c": 4.926}, "sites": [["Ru", "4a", 0.0093, 0.1585, 0], ["O", "4a", 0.1549, 0.0672, 0.3519], ["F", "4a", 0.1409, 0.3797, 0.1014], ["F", "4a", 0.157, 0.7457, 0.1562]], "relaxed_in": "r²SCAN+rVV10", "starting_structure": "a calculated one from the Open Quantum Materials Database"}, "ground_state": {"method": "r²SCAN+rVV10", "program": "dft", "energy_above_hull_meV_per_atom": 51, "band_gap_eV": 0.63, "magnetic_order": "antiferromagnetic"}, "notes_on_the_results": {"notes": ["With 2% less and more volume (steps of 0.02 in ln V), and the shape and atoms relaxed, in the same magnetic order, the pressure changes by +1.37 and −0.98 GPa, which is a bulk modulus of 58.7 GPa. Each 1% of volume changes a by 0.13%, b by 0.68% and c by 0.18%.", "The r²SCAN+rVV10 gap changes by −12 meV when squeezed and by +13 meV when stretched, so dE/d ln V is 0.63 eV and dE/dP is −10.7 meV per GPa.", "The least direct gap changes by −10 meV when squeezed and by +11 meV when stretched, so its dE/d ln V is 0.52 eV and its dE/dP is −8.9 meV per GPa.", "The integral of the spin density's size, which is 0.41 μB per atom, changes by −0.67% when squeezed and by +0.59% when stretched, so d ln m/d ln V is 0.31.", "In this method a strain lowers the structure's energy, so it is mechanically unstable, and these results are for it with its symmetry kept.", "A slope of under 1 eV in the volume is within the method's error, so even its sign is unsure.", "The remaining notes are on the crystal's structure and ground state.", "Another structure of this formula, one from OQMD in space group Immm, lies 20 meV per atom below the crystal.", "The ground state leaves out spin–orbit coupling, which is strong on Ru, and can change or remove the moments, and with them the order and any gap."]}, "run_times": {"this_property": ["r²SCAN+rVV10 relaxation in a fixed cell, 8 runs (16 atoms, 216 k-points, spin-polarised): from 28 s (4 steps) to 1.9 min (5 steps) on 16 vCPUs, summing to 8.5 min.", "r²SCAN+rVV10 single point with band energies, 3 runs (16 atoms, 216 k-points, bands at 63 k-points, spin-polarised): 13 to 48 s each on 16 vCPUs, summing to 99 s.", "Together these used 2.7 vCPU-hours."]}}